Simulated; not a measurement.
{"formula": "AuIr2Te4", "space_group": "Fd-3m", "property": "Mössbauer parameters", "of": {"nucleus": "197Au"}, "method": {"name": "r²SCAN+rVV10", "program": "dft", "known_error": "In our tests on ten salts, and no alloy, its splittings missed the measured ones by 0.4 mm/s on average, and by as much where they were small."}, "notes": ["The parameters are for atoms at rest. They are calculated with harder PAW data than usual. Velocities are for the γ ray of 77.3 keV.", "The values leave out spin–orbit coupling."], "values": {"sites": {"Au": {"isomer_shift_mm_per_s": null, "quadrupole_splitting_mm_per_s": 0}}}, "structure": {"origin_choice": 2, "cell": {"a": 11.195}, "sites": [["Au", "8a", 0.125, 0.125, 0.125], ["Ir", "16d", 0.5, 0.5, 0.5], ["Te", "32e", 0.264, 0.264, 0.264]], "relaxed_in": "r²SCAN+rVV10", "starting_structure": "a guess, made by putting other elements into another crystal's structure, and relaxing or resizing it with learned potentials"}, "ground_state": {"method": "r²SCAN+rVV10", "program": "dft", "energy_above_hull_meV_per_atom": 29, "magnetic_order": "none"}, "notes_on_the_results": {"notes": ["At Au the isomer shift comes out as +0.71 mm/s.", "By Löwdin's projections, Au's d orbitals hold 9.72 electrons. These counts move charge from anions to cations, so they compare only between sites with like neighbours, and to about 0.03 electron.", "The isomer shift is against a source in Pt, from the density at the nucleus by a straight line that is fitted to the measured shifts of 12 sites. It misses those by nearly a fifth of their range, so the shift isn't given as a value.", "The remaining notes are on the crystal's structure and ground state.", "Spin–orbit coupling takes the ground state's density of states at the Fermi level from 0.48 to 0.34 per eV per atom."]}, "run_times": {"this_property": ["r²SCAN+rVV10 single point with electric field gradients (14 atoms, 8×8×8 k-mesh, 800 eV cutoff): 29 s on 16 vCPUs (AMD EPYC).", "r²SCAN+rVV10 single point with electric field gradients (14 atoms, 7×7×7 k-mesh, 800 eV cutoff): 1.8 min on 4 vCPUs (Intel Xeon).", "r²SCAN+rVV10 single point (14 atoms, 7×7×7 k-mesh): 50 s on 4 vCPUs (Intel Xeon).", "Together these used 18 vCPU-minutes."]}}